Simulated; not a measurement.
{"formula": "Cu2AuGeS4", "space_group": "I-42m", "property": "optical response and colour of a metal", "method": {"name": "r²SCAN", "program": "dft", "known_error": "In our tests on 21 metals, its reflectance near 633 nm missed the measured one by 4 percentage points in the median, but by 19 to 28 in copper, TiN and AuAl₂, and in an earlier test by 38 in VN."}, "notes": ["The spectrum is that of independent particles, without local fields or spin–orbit coupling. The free electrons' damping isn't calculated, but taken as 0.1 eV. The transitions between bands are smeared by 0.1 eV, and their lifetimes, which would smooth peaks and dips, are left out.", "A reflectance is a flat surface's at normal incidence, and the colour is that of its mirror reflection in daylight. They and ε are means over polarisations. The film is free-standing and has that mean ε, and the sunlight is AM1.5G. The sphere is far smaller than the wavelength, and a value for a range is a mean over photon energy. The dip is the lowest clear local minimum from 390 to 750 nm, and its place is only rough.", "r²SCAN puts the filled d bands of Cu too high, so any transitions from them begin too low, in a true metal by some tenths of an eV.", "The lowest plasmon is taken as the first energy at which ε₁ rises through zero with an ε₂ under 2, or under 5 if that zero is sharp. The strongest peak of energy loss can lie far higher. Over 8 eV ε₁ often grazes zero, so the plasmon can be many eV wide, and another zero could have counted. Its energy hasn't been tested against measurement."], "structure": {"cell": {"a": 5.439, "c": 10.354}, "sites": [["Cu", "4d", 0, 0.5, 0.25], ["Au", "2a", 0, 0, 0], ["Ge", "2b", 0, 0, 0.5], ["S", "8i", 0.2328, 0.2328, 0.3683]], "relaxed_in": "r²SCAN", "starting_structure": "a calculated one from the Alexandria database"}, "values": {"unscreened_plasma_energy_of_free_electrons_eV": 2.56, "least_unscreened_plasma_energy_over_polarisations_eV": 2.36, "polarisation_of_plasmon_and_onset": "across c", "lowest_plasmon_eV": 18.48, "interband_onset_eV": null, "reflectance_percent": {"450 nm": 21, "550 nm": 25, "633 nm": 21, "650 nm": 19}, "permittivity_at_633_nm": {"ε1": 7.1, "ε2": 1.2}, "dip_in_reflectance": {"wavelength_nm": 470, "reflectance_percent": 21}, "interband_ε2": {"0.5 eV": 18, "0.75 eV": 7.6, "1 eV": 4.4, "1.25 eV": 2.3, "1.5 eV": 1.2, "2 eV": 1.4, "3 eV": 3.0, "5 eV": 7.7}, "colour_CIELAB": {"L*": 57, "a*": -4, "b*": 5, "C*": 7}, "sunlight_absorbed_by_an_opaque_piece_percent": 71, "daylight_through_a_10_nm_film_percent": 64, "width_of_hyperbolic_range_eV": 0.0, "absorption_of_a_small_sphere_in_water_um2_per_um3": {"400 to 700 nm": 7.1, "700 to 1350 nm": 14}, "mean_interband_ε2_from_800_to_2500_nm": 5.6}, "ground_state": {"method": "r²SCAN", "program": "dft", "energy_above_hull_meV_per_atom": 66, "magnetic_order": "none"}, "notes_on_the_results": {"notes": ["The free electrons' plasma energy is 2.56 eV (2.7 across c and 2.4 along c). The plasmon is given for light polarised across c, where the crystal conducts best. That polarisation's ε₁ first rises through zero at 1.29 eV, but with an ε₂ of 2.3 that is too damped to count as a plasmon. With such a loss a zero counts only if its width is under a fifth of its energy, and this one's width is 0.36 eV. The lowest zero that is sharp, or has little loss, is the plasmon at 18.48 eV.", "Up to 8 eV, the mean ε₂ of the transitions between bands has local peaks of 4.6 at 2.4 eV and 9.2 at 4.7 eV. For light polarised across c, the ε₂ of the transitions between bands is already over 1 at 0.3 eV, the lowest energy that is looked at, so no onset is given. But it falls under 1 higher up. Counting only energies below 5 eV, it stays there longest from 1.50 eV, and that stretch ends at 1.96 eV. A clear window, in which it stays under 1 just above the plasmon, is looked for only where the plasmon lies under 5 eV.", "Between 0.5 and 5 eV, a small sphere of it in water absorbs with its most prominent peak at 1.13 eV, where its cross-section for each volume is 28 μm² per μm³ and ε is −2.3 + 3.5i for the polarisation that absorbs most. By 5 eV that cross-section has risen further, to 40. The sphere's plasmon needs ε₁ near −3.5 and a small ε₂."]}, "run_times": {"this_property": ["r²SCAN single point with independent-particle optics (8 atoms, 432 k-points, 93 bands, k·p interpolation between the k-points): 45 s on 4 vCPUs (AMD EPYC)."]}}